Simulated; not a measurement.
{"formula": "Hf2Au6Ga", "space_group": "C2/m", "property": "plasma frequency and Fermi velocity", "method": {"name": "r²SCAN", "program": "The DFT code and BoltzTraP2 26.3.1", "known_error": "In our tests on 28 metals, its plasma frequencies missed the measured ones by 13% in the median and were mostly too high, most of all in the magnets Fe and FeSn, at 1.7 and 2.6 times the measured."}, "notes": ["BoltzTraP2 interpolated the bands from 1048 irreducible k-points. The sums over the Fermi surface are at 300 K, without spin–orbit coupling. The plasma frequency is Drude's, unscreened. All electrons are taken to have one mean free path λ, which isn't calculated. Correlations that make electrons heavier are left out."], "values": {"plasma_frequency_eV": 3.98, "rms_fermi_velocity_1e5_m_per_s": 6.61, "resistivity_times_mean_free_path_1e-16_ohm_m2": 21.8, "lowest_plasma_frequency_eV": 3.14, "highest_plasma_frequency_eV": 4.61, "resistivity_times_mean_free_path_along_best_axis_1e-16_ohm_m2": 16.6, "resistivity_times_mean_free_path_along_worst_axis_1e-16_ohm_m2": 32.9}, "structure": {"cell": {"a": 4.983, "b": 15.109, "c": 4.958, "beta": 119.64}, "sites": [["Hf", "4g", 0, 0.1634, 0], ["Au", "4i", 0.329, 0, 0.1701], ["Au", "8j", 0.1668, 0.3346, 0.332], ["Ga", "2c", 0, 0, 0.5]], "relaxed_in": "r²SCAN", "starting_structure": "a calculated one from the Alexandria database"}, "ground_state": {"method": "r²SCAN", "program": "dft", "energy_above_hull_meV_per_atom": 46, "magnetic_order": "none"}, "notes_on_the_results": {"notes": ["The plasma frequency is 4.61 eV at 8° from a, 4.04 along b and 3.14 at 8° from the normal to the ab plane, with a root mean square of 3.98. On their own k-mesh, these sums have 0.25 states per eV and atom at the Fermi level.", "The resistivity times λ is 16.6 × 10⁻¹⁶ Ω m² at 9° from a, 21.3 along b and 32.9 at 9° from the normal to the ab plane, with a harmonic mean of 21.8."]}, "run_times": {"this_property": ["r²SCAN single point with band energies, 5 runs (9 atoms, 320 k-points): from 15 s (bands at 320 k-points) to 57 s (bands at 1,048 k-points) on 16 vCPUs, summing to 2.6 min.", "BoltzTraP2, band interpolation and Boltzmann transport, 3 runs (9 atoms, 4 bands): from 7 s (154 irreducible k-points) to 11 s (1,048 irreducible k-points) on 4 vCPUs (AMD EPYC), summing to 27 s.", "Together these used 44 vCPU-minutes."]}}